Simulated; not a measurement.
{"formula": "Bi3ScS6", "space_group": "P2_1/m", "property": "lattice thermal conductivity", "of": {"temperature_K": 600}, "method": {"name": "the phonons' Boltzmann equation with three-phonon, four-phonon and isotope scattering, and wave-like tunnelling between branches, on forces from r²SCAN+rVV10", "program": "The DFT code, phono3py 4.13 and FourPhonon 1.3, with our own scripts for the force constants", "known_error": "In our tests near 300 K, some in PBEsol, crystals that were too anharmonic for this method or had imaginary modes came out at 0.3 to 4 times the measured value."}, "notes": ["The crystal is taken as perfectly ordered, and any mixing of its elements on one kind of site, as in a solid solution, would usually lower the conductivity, and greatly if their masses differ widely.", "An element's sites are numbered in the order in which the structure lists them.", "Wavevectors q are in the reciprocal axes of the conventional cell.", "The vibrations are calculated without spin–orbit coupling, which can shift them with such heavy atoms.", "The remaining notes are on the crystal's structure and ground state.", "Without spin–orbit coupling, the gap in r²SCAN+rVV10 of a compound of Pb, Bi or Po can be far wider than the real one, as it is in PbTe and Bi₂Te₃.", "With spin–orbit coupling a gap in r²SCAN+rVV10 is usually too narrow, so it needn't be nearer the real one than the gap without."], "caution": "Some of these results are doubtful; see the notes after them.", "values": {"conductivity_W_per_m_K": null}, "structure": {"cell": {"a": 11.272, "b": 3.857, "c": 11.419, "beta": 103.52}, "sites": [["Bi", "2e", 0.088, 0.25, 0.1649], ["Bi", "2e", 0.3464, 0.25, 0.9143], ["Bi", "2e", 0.8039, 0.25, 0.5087], ["Sc", "2e", 0.4669, 0.25, 0.3221], ["S", "2e", 0.0372, 0.25, 0.3814], ["S", "2e", 0.0751, 0.25, 0.8961], ["S", "2e", 0.4037, 0.25, 0.5437], ["S", "2e", 0.5658, 0.25, 0.8749], ["S", "2e", 0.6855, 0.25, 0.2462], ["S", "2e", 0.7151, 0.25, 0.7014]], "relaxed_in": "r²SCAN+rVV10", "starting_structure": "a calculated one from the Alexandria database"}, "ground_state": {"method": "r²SCAN+rVV10", "program": "dft", "energy_above_hull_meV_per_atom": 84, "magnetic_order": "none"}, "notes_on_the_results": {"notes": ["The conductivity isn't settled, since at 600 K the calculated widths of its phonons are on average 15.4% of their frequencies, counting none as over 100%, and we trust this perturbation theory only up to 8%. The fitted force constants give no imaginary phonon.", "The solution itself came to 0.61 W/(m K), as a mean over directions. That and the figures below may be far off, and count as no values. In our tests, crystals that were too anharmonic mostly came out at 0.4 to 0.9 times their measured conductivities, but CuI at 4 times. The force constants were fitted to the forces in 70 randomly displaced supercells, with Born charges found by perturbation theory with r²SCAN.", "By direction, the solution came to 0.45 W/(m K) along a, 0.83 along b and 0.54 along c.", "The heat capacity is 1.69 MJ/(m³ K). In displacements as large as classical thermal motion's, the cubic forces are 26% of the harmonic ones. The strongest bonds set that figure, which says little of a loosely held atom. Over all the modes, most of which carry little heat, the phonons' widths are on average 15.4% of their frequencies. Four-phonon collisions make 19% of the scattering of those that carry the heat.", "Half of the heat is carried by phonons below 38 cm⁻¹, and nine tenths below 167, in a spectrum that reaches 329. Half is carried by free paths of over 1.9 nm, in modes that hold 2.3% of the heat capacity. Half is carried by phonons that are faster than 1.5 km/s, and half by those that live longer than 1.4 ps. These medians follow whichever modes still carry the heat, so more scattering can raise them.", "By frequency, in steps of 25 cm⁻¹ from zero, the shares of the heat are 31, 29, 19, 6, 1, 3, 2, 2, 1 and 2%, with 5% above 250. By branch, counted from the lowest at each wavevector, the first 6 carry 12, 17, 6, 14, 4 and 3%, and the other 54 together 43%.", "These are the 8 modes with the largest shares of the heat on this mesh of 325 wavevectors, each with its number of equivalent wavevectors, its frequency, speed and lifetime, and their joint share: branch 4 at q = (1/5, 0, 0), ×2, 18 cm⁻¹, 2.9 km/s, 9.3 ps, 3.2%; branch 4 at q = (1/5, 0, −1/5), ×2, 24 cm⁻¹, 2.7 km/s, 9.3 ps, 2.8%; branch 2 at q = (1/5, 0, 0), ×2, 10 cm⁻¹, 2.0 km/s, 17 ps, 2.7%; branch 2 at q = (1/5, 1/13, 0), ×4, 17 cm⁻¹, 2.1 km/s, 6.8 ps, 2.2%; branch 4 at q = (1/5, 1/13, 0), ×4, 30 cm⁻¹, 3.1 km/s, 2.6 ps, 1.9%; branch 4 at q = (0, 0, 1/5), ×2, 22 cm⁻¹, 3.5 km/s, 3.7 ps, 1.8%; branch 1 at q = (0, 1/13, 1/5), ×4, 11 cm⁻¹, 1.7 km/s, 7.9 ps, 1.8%; branch 2 at q = (0, 1/13, 1/5), ×4, 18 cm⁻¹, 1.9 km/s, 6.0 ps, 1.7%. The modes nearest Γ also stand for the longer waves that the mesh misses, so their shares, and those of the lowest frequencies, depend on the mesh. The four-phonon rates are sampled at random, so the lifetime and share of a mode that is scattered mostly that way can be far off.", "It would be 11% higher without four-phonon scattering, the same with one isotope of each element, and 2% lower by relaxation times, which treat every collision as resisting the flow. Tunnelling between modes gives 61% of it, or 0.37 W/(m K), which is left out of the shares of the heat above. Our own correction for the longest sound waves, which phono3py's mesh samples poorly, gives 4% of the conductivity. In grains of 100 nm, whose walls scatter every phonon, it is 0.59 W/(m K), or 97% as much. That includes 0.37 W/(m K) of tunnelling, which was calculated again with the walls' scattering added to the modes' widths. Of the heat in those grains, tunnelling aside, half is carried below 42 cm⁻¹ and nine tenths below 173, and the lowest three branches carry 34%. With tunnelling, the conductivity within such a grain is 0.43 W/(m K) along a, 0.81 along b and 0.52 along c. Tunnelling isn't calculated again for the mean values without four-phonon scattering and with one isotope of each element, but is held at 0.37 W/(m K).", "By the fitted force constants, the lowest optical mode at Γ is 12 cm⁻¹, moving the atoms mostly along b, with 79% of its kinetic energy on Bi (48% on Bi2 and 18% on Bi3) and 21% on S; and the lowest mode of the waves that double the cell, at q = (1/2, 0, 0), is 9 cm⁻¹, moving the atoms mostly along b, with 71% of its kinetic energy on Bi (69% on Bi2) and 26% on S (13% on S4 and 10% on S5). Under 40 cm⁻¹ the fit can be off by tens of cm⁻¹, and can hide a weak instability. A mode can be low because its atoms are heavy, so these shares needn't show which atom is held most loosely.", "At 600 K its phonons are strongly damped. Heat then also shifts their frequencies, which is left out, and can change the value by a third or more.", "In its harmonic spectrum, by frozen waves, a mode at Γ or on the zone's boundary is too soft, beside the calculation's noise, to be sure of its frequency or that it's real."]}, "run_times": {"this_property": ["Drawing of randomly displaced supercells: 2 s on 4 vCPUs (AMD EPYC).", "r²SCAN+rVV10 single point, 74 runs: from 15 s (60 atoms, 2×2×2 k-mesh) to 48 s (100 atoms, 2×2×2 k-mesh) on 16 vCPUs, summing to 33 min.", "r²SCAN DFPT permittivity and Born charges with their ground state (20 atoms, 48 k-points, further k-points of its own for the field's response): 80 s on 16 vCPUs (AMD EPYC).", "phono3py and FourPhonon, phonon Boltzmann transport with three-phonon scattering and randomly sampled four-phonon processes, after a fit of force constants to given forces (20 atoms, 325 three-phonon q-points): 5.4 min on 16 vCPUs (Intel Xeon).", "Together these used 10 vCPU-hours."]}}